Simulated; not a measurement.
{"formula": "Pd6AgSb", "space_group": "P4/mmm", "property": "optical response and colour of a metal", "method": {"name": "r²SCAN", "program": "dft", "known_error": "In our tests on 21 metals, its reflectance near 633 nm missed the measured one by 4 percentage points in the median, but by 19 to 28 in copper, TiN and AuAl₂, and in an earlier test by 38 in VN."}, "notes": ["The spectrum is that of independent particles, without local fields or spin–orbit coupling. The free electrons' damping isn't calculated, but taken as 0.1 eV. The transitions between bands are smeared by 0.1 eV, and their lifetimes, which would smooth peaks and dips, are left out.", "A reflectance is a flat surface's at normal incidence, and the colour is that of its mirror reflection in daylight. They and ε are means over polarisations. The film is free-standing and has that mean ε, and the sunlight is AM1.5G. The sphere is far smaller than the wavelength, and a value for a range is a mean over photon energy.", "The lowest plasmon is taken as the first energy at which ε₁ rises through zero with an ε₂ under 2, or under 5 if that zero is sharp."], "values": {"unscreened_plasma_energy_of_free_electrons_eV": 4.49, "polarisation_of_plasmon_and_onset": "none, as they are those of the mean ε", "lowest_plasmon_eV": null, "interband_onset_eV": null, "reflectance_percent": {"450 nm": 57, "550 nm": 60, "633 nm": 65, "650 nm": 64}, "permittivity_at_633_nm": {"ε1": -9.5, "ε2": 22}, "interband_ε2": {"0.5 eV": 75, "0.75 eV": 65, "1 eV": 48, "1.25 eV": 35, "1.5 eV": 27, "2 eV": 20, "3 eV": 11, "5 eV": 5.3}, "plasmonic_quality_−ε1/ε2_at_633_nm": 0.44, "colour_CIELAB": {"L*": 82, "a*": 2, "b*": 3, "C*": 4}, "sunlight_absorbed_by_an_opaque_piece_percent": 35, "daylight_through_a_10_nm_film_percent": 24, "width_of_hyperbolic_range_eV": 0.0, "absorption_of_a_small_sphere_in_water_um2_per_um3": {"400 to 700 nm": 17, "700 to 1350 nm": 4.3}, "mean_interband_ε2_from_800_to_2500_nm": 48}, "structure": {"cell": {"a": 5.606, "c": 4.025}, "sites": [["Pd", "2e", 0, 0.5, 0.5], ["Pd", "4j", 0.2519, 0.2519, 0], ["Ag", "1b", 0, 0, 0.5], ["Sb", "1d", 0.5, 0.5, 0.5]], "relaxed_in": "r²SCAN", "starting_structure": "a guess, made by putting other elements into another crystal's structure, and relaxing or resizing it with learned potentials"}, "ground_state": {"method": "r²SCAN", "program": "dft", "energy_above_hull_meV_per_atom": 23, "magnetic_order": "none"}, "notes_on_the_results": {"notes": ["The mean ε₁ first rises through zero at 7.54 eV, but with an ε₂ of 2.8 that is too damped to count as a plasmon. With such a loss a zero counts only if its width is under a fifth of its energy, and this one's width is 2.97 eV. The mean ε has no plasmon up to 24 eV.", "The mean ε₂ of the transitions between bands is already over 1 at 0.3 eV, the lowest energy that is looked at, so no onset is given.", "The absorption of a small sphere of it in water has no strong, clear peak between 0.5 and 5 eV, but rises to 88 μm² per μm³ by 5 eV. The sphere's plasmon needs ε₁ near −3.5 and a small ε₂.", "From 7.51 eV to 7.65 eV, ε₁ is negative for one polarisation and positive for another. But to count as hyperbolic it has to be larger in size than ε₂ in both, and no such range is 0.05 eV wide. Within that stretch it comes nearest at 7.56 eV, where ε is 0.12 + 2.8i across c and −0.12 + 2.8i along c."]}, "run_times": {"this_property": ["r²SCAN single point with independent-particle optics (8 atoms, 448 k-points, 112-point k-mesh for the optics, 141 bands, k·p interpolation between the k-points): 1.9 min on 4 vCPUs (AMD EPYC)."]}}